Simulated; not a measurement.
{"material": "amorphous Lu₂O₃ on InSb", "family": "amorphous insulators on silicon, germanium and other cubic channels", "design": {"channel": "InSb", "host": "Lu", "guest": null, "share": 0.4, "nitrogen": 0}, "what": "one periodic stack of amorphous Lu₂O₃ and InSb(001), with two interfaces", "formula": "In48Lu70O117Sb40", "method": "A stack is periodic, with two abrupt interfaces on InSb(001), and has no native oxide, interlayer, hydrogen or fixed charge. Both of the channel's faces end in In. The insulator has just enough extra anions to take the electrons of the faces' cut bonds. The insulator was melted and quenched between the faces by the learned potential PET-MAD, with every mass set to 25 u, under restraints that keep the channel whole, its back bonds free of anions, the anions apart and the film unpolarised. Then r²SCAN relaxed it for up to about eight steps at one k-point, with the channel's inner planes held, and lined up the two sides by the potentials at their atoms. The insulator's edges are medians over 6 cells of the glass alone, which PET-MAD quenched and r²SCAN relaxed. They are from PBE0 with 1/ε∞ of exact exchange, in one snapshot of PET-MAD's zero-point and 300 K vibrations. The channel's edges are HSE06's at r²SCAN's lattice, with the valence edge raised as spin–orbit coupling raises r²SCAN's. The code is our DFT code, but for the channel's lattice and spin–orbit shift and the glass's ε∞, which are VASP's.", "check_against_measurements": {"summary": "This method failed its check, against internal photoemission from one group on 12 channels and photoemission from seven groups on silicon. Between channels, a change in the insulator's conduction edge over the channel's valence edge was 0.68 eV off (root mean square), where 0.5 was allowed and predicting no change gives 0.70. A change of insulator was 0.69 eV off for electrons, against 0.64, and 0.87 for holes, against 0.92. Without silica, both were about twice as far off as predicting no change. Against internal photoemission, the conduction edges of insulators other than silica lay 0.5 eV too low on silicon, on average, and 0.5 eV too high on germanium. Barriers for holes were 0.7 eV too high on average, and Al₂O₃'s and HfO₂'s on silicon 0.9 to 2.3 eV too high. Nine of the alloy channels weren't compared, SiGe among them. The channel's gap, which the barrier for electrons subtracts, is unchecked, as are the density, the permittivity and the bonds.", "properties": {}}, "caveats": ["The potential feels no long-range field, and it sets where the ions near the interface end up, and so the interface's dipole. Melting eight pairs again in r²SCAN moved their mean barriers by up to 0.7 eV, and the standard errors leave that out.", "A stack has a gap if r²SCAN gives it over 0.3 eV at its one k-point. The others are averaged in, and the mean is unsound if they are the majority.", "By our own rule, a cell is partly crystallised if its cations' strongest Bragg peak is over half a perfect crystal's. Glassy ones have 0.15 to 0.4 of it, and some lie between.", "The hybrid's gaps of these glasses can miss those of real films by about 2 eV either way. Silica's is 9.9 eV against a measured 8.9 (Afanas'ev and Stesmans, 2000)."], "caution": "Some of these results are doubtful; see the notes after them.", "this_stack": {"electron_barrier_ev": 2.858, "hole_barrier_ev": 2.62, "r2scan_gap_at_one_k_point_ev": 1.01}, "mean_of_all_stacks": {"electron_barrier_ev": 2.969, "hole_barrier_ev": 2.509, "percent_with_a_gap": 100.0}, "partly_crystallised": false, "strongest_bragg_peak_of_the_cations": 0.18, "mean_atom_of_the_channel_faces": {"bonds_to_insulator_anions": 2.312, "bonds_to_insulator_cations": 0.125, "bonds_along_the_face": 0.0, "share_with_under_four_bonds": 0.0}, "largest_force_left_ev_angstrom": 0.629, "quench_ps": 13.8, "structure_from_learned_potential": {"lattice_angstrom": [[13.113, 0.0, 0.0], [0.0, 13.113, 0.0], [0.0, 0.0, 33.612]], "sites_fractional": [["In", 0.0599, 0.9816, 0.4952], ["In", 0.2185, 0.2534, 0.4914], ["In", 0.9983, 0.4657, 0.498], ["In", 0.2871, 0.7854, 0.4745], ["In", 0.5039, 0.9982, 0.4758], ["In", 0.7914, 0.2674, 0.4783], ["In", 0.462, 0.4519, 0.4845], ["In", 0.8276, 0.7853, 0.4913], ["Sb", 0.1203, 0.3789, 0.4375], ["Sb", 0.3697, 0.1398, 0.4416], ["Sb", 0.1321, 0.8743, 0.4313], ["Sb", 0.3841, 0.6176, 0.4395], ["Sb", 0.6301, 0.3742, 0.4401], ["Sb", 0.8973, 0.1093, 0.4397], ["Sb", 0.6555, 0.8718, 0.4436], ["Sb", 0.8908, 0.6157, 0.4461], ["In", 0.9988, 0.2472, 0.39], ["In", 0.2595, 0.0116, 0.3891], ["In", 0.9948, 0.7428, 0.3894], ["In", 0.2528, 0.504, 0.3901], ["In", 0.5029, 0.2518, 0.3904], ["In", 0.7571, 0.0078, 0.3905], ["In", 0.5115, 0.7537, 0.393], ["In", 0.7511, 0.5055, 0.3916], ["Sb", 0.125, 0.125, 0.3414], ["Sb", 0.375, 0.375, 0.3414], ["Sb", 0.125, 0.625, 0.3414], ["Sb", 0.375, 0.875, 0.3414], ["Sb", 0.625, 0.125, 0.3414], ["Sb", 0.875, 0.375, 0.3414], ["Sb", 0.625, 0.625, 0.3414], ["Sb", 0.875, 0.875, 0.3414], ["In", 0.0, 0.0, 0.2926], ["In", 0.25, 0.25, 0.2926], ["In", 0.0, 0.5, 0.2926], ["In", 0.25, 0.75, 0.2926], ["In", 0.5, 0.0, 0.2926], ["In", 0.75, 0.25, 0.2926], ["In", 0.5, 0.5, 0.2926], ["In", 0.75, 0.75, 0.2926], ["Sb", 0.125, 0.375, 0.2438], ["Sb", 0.375, 0.125, 0.2438], ["Sb", 0.125, 0.875, 0.2438], ["Sb", 0.375, 0.625, 0.2438], ["Sb", 0.625, 0.375, 0.2438], ["Sb", 0.875, 0.125, 0.2438], ["Sb", 0.625, 0.875, 0.2438], ["Sb", 0.875, 0.625, 0.2438], ["In", 0.0, 0.25, 0.1951], ["In", 0.25, 0.0, 0.1951], ["In", 0.0, 0.75, 0.1951], ["In", 0.25, 0.5, 0.1951], ["In", 0.5, 0.25, 0.1951], ["In", 0.75, 0.0, 0.1951], ["In", 0.5, 0.75, 0.1951], ["In", 0.75, 0.5, 0.1951], ["Sb", 0.125, 0.125, 0.1463], ["Sb", 0.375, 0.375, 0.1463], ["Sb", 0.125, 0.625, 0.1463], ["Sb", 0.375, 0.875, 0.1463], ["Sb", 0.625, 0.125, 0.1463], ["Sb", 0.875, 0.375, 0.1463], ["Sb", 0.625, 0.625, 0.1463], ["Sb", 0.875, 0.875, 0.1463], ["In", 0.993, 0.0017, 0.0952], ["In", 0.2466, 0.2509, 0.1002], ["In", 0.9933, 0.5041, 0.0978], ["In", 0.2422, 0.7594, 0.0966], ["In", 0.4976, 0.9996, 0.0978], ["In", 0.7438, 0.2603, 0.0943], ["In", 0.5017, 0.4998, 0.0968], ["In", 0.7631, 0.7408, 0.0974], ["Sb", 0.1018, 0.3527, 0.0524], ["Sb", 0.3698, 0.1312, 0.0525], ["Sb", 0.1084, 0.8695, 0.0441], ["Sb", 0.3821, 0.6378, 0.0503], ["Sb", 0.6095, 0.3759, 0.0413], ["Sb", 0.8657, 0.1303, 0.0413], ["Sb", 0.6365, 0.876, 0.0522], ["Sb", 0.8854, 0.6259, 0.0428], ["In", 0.0192, 0.2235, 0.9898], ["In", 0.2232, 0.0273, 0.008], ["In", 0.0531, 0.6996, 0.9875], ["In", 0.2432, 0.4865, 0.0231], ["In", 0.4776, 0.2361, 0.9922], ["In", 0.6844, 0.0444, 0.0034], ["In", 0.5355, 0.7521, 0.9991], ["In", 0.7382, 0.5147, 0.9973], ["Lu", 0.6451, 0.8475, 0.7311], ["O", 0.5979, 0.9712, 0.8772], ["O", 0.8242, 0.7422, 0.5533], ["O", 0.3461, 0.5787, 0.5738], ["O", 0.9049, 0.9058, 0.9207], ["O", 0.4394, 0.8849, 0.8225], ["O", 0.5855, 0.3526, 0.8576], ["O", 0.099, 0.124, 0.6302], ["Lu", 0.4349, 0.5246, 0.9648], ["Lu", 0.2586, 0.2746, 0.8205], ["Lu", 0.9304, 0.1165, 0.6436], ["O", 0.1869, 0.2406, 0.7647], ["O", 0.4718, 0.6357, 0.6447], ["O", 0.9075, 0.1377, 0.5762], ["O", 0.7329, 0.5928, 0.7909], ["Lu", 0.9882, 0.6203, 0.8435], ["O", 0.9935, 0.6143, 0.931], ["O", 0.3718, 0.3921, 0.8444], ["O", 0.5096, 0.4381, 0.6156], ["O", 0.2582, 0.9506, 0.9566], ["O", 0.4957, 0.1709, 0.866], ["O", 0.3363, 0.6029, 0.9282], ["Lu", 0.2109, 0.5392, 0.8103], ["Lu", 0.1559, 0.7959, 0.8714], ["O", 0.773, 0.0754, 0.6631], ["O", 0.2963, 0.4504, 0.7657], ["O", 0.9764, 0.2552, 0.9312], ["O", 0.7, 0.1945, 0.7207], ["O", 0.4093, 0.8759, 0.4895], ["O", 0.7131, 0.8459, 0.6426], ["O", 0.3442, 0.455, 0.6865], ["Lu", 0.4208, 0.0451, 0.833], ["O", 0.8774, 0.2836, 0.6527], ["O", 0.4652, 0.8146, 0.9505], ["O", 0.3176, 0.0028, 0.5749], ["Lu", 0.504, 0.6187, 0.581], ["O", 0.9137, 0.7038, 0.7814], ["O", 0.8757, 0.2087, 0.7592], ["O", 0.2153, 0.2252, 0.8855], ["Lu", 0.7528, 0.3295, 0.748], ["Lu", 0.1991, 0.2603, 0.6304], ["O", 0.5369, 0.6904, 0.8777], ["Lu", 0.0907, 0.455, 0.5996], ["O", 0.9859, 0.6044, 0.7061], ["O", 0.5007, 0.0345, 0.5374], ["Lu", 0.5251, 0.0884, 0.9221], ["O", 0.3423, 0.6313, 0.8276], ["Lu", 0.0337, 0.1719, 0.7551], ["O", 0.7229, 0.7938, 0.9206], ["Lu", 0.1993, 0.6573, 0.5628], ["Lu", 0.8676, 0.1823, 0.8251], ["Lu", 0.8876, 0.7463, 0.9183], ["Lu", 0.6524, 0.9609, 0.8161], ["O", 0.0495, 0.5552, 0.79], ["O", 0.0365, 0.3059, 0.585], ["Lu", 0.6918, 0.4623, 0.829], ["O", 0.4418, 0.7146, 0.7521], ["Lu", 0.8321, 0.1783, 0.9241], ["Lu", 0.4122, 0.8775, 0.5531], ["O", 0.7492, 0.2478, 0.8801], ["Lu", 0.5468, 0.1596, 0.7418], ["O", 0.1147, 0.3817, 0.6634], ["O", 0.7962, 0.617, 0.9525], ["Lu", 0.384, 0.3826, 0.572], ["O", 0.5479, 0.0823, 0.7983], ["O", 0.7983, 0.8942, 0.7262], ["O", 0.2708, 0.2246, 0.6877], ["Lu", 0.2109, 0.3603, 0.719], ["O", 0.8342, 0.6539, 0.8693], ["Lu", 0.2939, 0.1319, 0.7429], ["O", 0.5301, 0.8442, 0.679], ["O", 0.9605, 0.4615, 0.8635], ["O", 0.5046, 0.5076, 0.7372], ["O", 0.7182, 0.9787, 0.5681], ["O", 0.6037, 0.3087, 0.7784], ["Lu", 0.6219, 0.3861, 0.5745], ["O", 0.3143, 0.8064, 0.8882], ["O", 0.23, 0.9121, 0.6599], ["O", 0.8032, 0.3508, 0.8099], ["O", 0.9593, 0.9471, 0.6339], ["O", 0.7051, 0.2554, 0.5978], ["Lu", 0.361, 0.8075, 0.6651], ["O", 0.2489, 0.4087, 0.604], ["O", 0.7952, 0.898, 0.8434], ["Lu", 0.2398, 0.2887, 0.948], ["O", 0.6861, 0.3964, 0.6889], ["O", 0.009, 0.2583, 0.8229], ["O", 0.5035, 0.4554, 0.9172], ["O", 0.7887, 0.3979, 0.9547], ["O", 0.6742, 0.6512, 0.6062], ["Lu", 0.4572, 0.3961, 0.786], ["O", 0.5412, 0.7776, 0.5654], ["Lu", 0.5217, 0.4242, 0.6806], ["Lu", 0.4416, 0.5621, 0.8669], ["O", 0.3384, 0.3977, 0.9814], ["Lu", 0.709, 0.2508, 0.6615], ["Lu", 0.9594, 0.9527, 0.8622], ["O", 0.1609, 0.1532, 0.9719], ["O", 0.8727, 0.0832, 0.8793], ["O", 0.6834, 0.6808, 0.7155], ["Lu", 0.8719, 0.8542, 0.6722], ["Lu", 0.0956, 0.9671, 0.6875], ["Lu", 0.3129, 0.5534, 0.6377], ["Lu", 0.4244, 0.1624, 0.6589], ["Lu", 0.8263, 0.5998, 0.5952], ["O", 0.5269, 0.4896, 0.5396], ["O", 0.2276, 0.2126, 0.5514], ["O", 0.7159, 0.0685, 0.943], ["O", 0.3389, 0.8011, 0.6048], ["Lu", 0.3752, 0.1428, 0.5569], ["O", 0.0307, 0.8131, 0.6984], ["O", 0.5835, 0.6108, 0.9732], ["Lu", 0.1661, 0.5728, 0.9238], ["O", 0.9669, 0.0756, 0.7053], ["Lu", 0.1492, 0.9924, 0.8051], ["Lu", 0.0633, 0.6946, 0.7496], ["O", 0.7146, 0.5036, 0.8885], ["O", 0.2766, 0.0904, 0.8124], ["Lu", 0.6157, 0.1305, 0.5676], ["O", 0.3463, 0.3633, 0.5097], ["Lu", 0.7517, 0.9434, 0.9045], ["O", 0.0861, 0.1369, 0.5001], ["Lu", 0.3011, 0.7932, 0.9485], ["Lu", 0.7996, 0.0696, 0.7321], ["Lu", 0.9618, 0.413, 0.6849], ["O", 0.1855, 0.8364, 0.8078], ["Lu", 0.9777, 0.4006, 0.7918], ["O", 0.153, 0.4106, 0.9243], ["O", 0.7419, 0.0935, 0.8027], ["O", 0.9118, 0.9102, 0.5172], ["O", 0.5242, 0.2632, 0.6848], ["Lu", 0.8275, 0.0516, 0.5338], ["O", 0.9959, 0.0494, 0.8058], ["O", 0.7256, 0.1694, 0.5212], ["Lu", 0.628, 0.2117, 0.8308], ["O", 0.65, 0.8039, 0.7909], ["O", 0.1618, 0.5951, 0.6207], ["Lu", 0.6088, 0.7083, 0.6598], ["O", 0.0938, 0.77, 0.5933], ["O", 0.5647, 0.2521, 0.9385], ["O", 0.1303, 0.9709, 0.8726], ["O", 0.0425, 0.3453, 0.736], ["Lu", 0.8674, 0.311, 0.5808], ["Lu", 0.8697, 0.5046, 0.9153], ["Lu", 0.0404, 0.6727, 0.6501], ["O", 0.5405, 0.5261, 0.8165], ["Lu", 0.3358, 0.7685, 0.7972], ["O", 0.9545, 0.5237, 0.6288], ["O", 0.5374, 0.0832, 0.9876], ["Lu", 0.8313, 0.6058, 0.7387], ["O", 0.9002, 0.7348, 0.6287], ["Lu", 0.2415, 0.0566, 0.9084], ["Lu", 0.2056, 0.9019, 0.5961], ["O", 0.2551, 0.7928, 0.535], ["O", 0.2206, 0.6588, 0.7621], ["O", 0.1625, 0.5882, 0.9888], ["O", 0.0778, 0.9715, 0.5592], ["O", 0.5464, 0.0872, 0.626], ["O", 0.3969, 0.2425, 0.775], ["O", 0.1459, 0.75, 0.9366], ["Lu", 0.9629, 0.8521, 0.5801], ["Lu", 0.4737, 0.8422, 0.8844], ["O", 0.3757, 0.2022, 0.9395], ["O", 0.8922, 0.3519, 0.5161], ["O", 0.774, 0.4523, 0.5787], ["O", 0.9906, 0.7845, 0.8623], ["O", 0.1515, 0.3948, 0.8296], ["O", 0.5116, 0.2591, 0.5581], ["O", 0.6305, 0.0072, 0.7248], ["Lu", 0.0758, 0.1474, 0.5641], ["Lu", 0.7907, 0.746, 0.819], ["Lu", 0.3475, 0.5866, 0.7298], ["Lu", 0.0673, 0.3305, 0.8785], ["Lu", 0.6604, 0.6483, 0.9161], ["Lu", 0.6924, 0.8178, 0.5794], ["O", 0.1577, 0.032, 0.7416], ["O", 0.3554, 0.2312, 0.6094], ["O", 0.2862, 0.6727, 0.6814], ["O", 0.8656, 0.4504, 0.7391], ["O", 0.4247, 0.0781, 0.7125], ["Lu", 0.6332, 0.9867, 0.6601], ["O", 0.393, 0.0091, 0.8946], ["Lu", 0.5755, 0.6316, 0.7696], ["O", 0.1436, 0.627, 0.8624], ["Lu", 0.4472, 0.3099, 0.8915], ["Lu", 0.6623, 0.3638, 0.9154], ["O", 0.0827, 0.5409, 0.5429]]}, "structure_after_r2scan": {"lattice_angstrom": [[13.113, 0.0, 0.0], [0.0, 13.113, 0.0], [0.0, 0.0, 33.612]], "sites_fractional": [["In", 0.0573, 0.9784, 0.4952], ["In", 0.225, 0.2494, 0.4886], ["In", 0.9951, 0.4643, 0.5009], ["In", 0.2918, 0.776, 0.4711], ["In", 0.5041, 0.9923, 0.4786], ["In", 0.7906, 0.262, 0.4799], ["In", 0.4632, 0.4514, 0.4837], ["In", 0.8215, 0.7821, 0.4916], ["Sb", 0.1182, 0.3797, 0.4392], ["Sb", 0.3738, 0.1338, 0.4411], ["Sb", 0.1333, 0.8705, 0.4316], ["Sb", 0.3892, 0.6128, 0.4357], ["Sb", 0.6314, 0.3701, 0.4404], ["Sb", 0.8997, 0.1095, 0.4396], ["Sb", 0.6546, 0.8725, 0.4426], ["Sb", 0.8897, 0.6142, 0.4466], ["In", 0.0006, 0.2489, 0.3904], ["In", 0.2574, 0.0094, 0.3893], ["In", 0.9945, 0.7417, 0.3902], ["In", 0.249, 0.5006, 0.39], ["In", 0.5029, 0.2506, 0.3904], ["In", 0.7584, 0.0096, 0.3907], ["In", 0.5127, 0.755, 0.3922], ["In", 0.7509, 0.5049, 0.3925], ["Sb", 0.125, 0.125, 0.3414], ["Sb", 0.375, 0.375, 0.3414], ["Sb", 0.125, 0.625, 0.3414], ["Sb", 0.375, 0.875, 0.3414], ["Sb", 0.625, 0.125, 0.3414], ["Sb", 0.875, 0.375, 0.3414], ["Sb", 0.625, 0.625, 0.3414], ["Sb", 0.875, 0.875, 0.3414], ["In", 0.0, 0.0, 0.2926], ["In", 0.25, 0.25, 0.2926], ["In", 0.0, 0.5, 0.2926], ["In", 0.25, 0.75, 0.2926], ["In", 0.5, 0.0, 0.2926], ["In", 0.75, 0.25, 0.2926], ["In", 0.5, 0.5, 0.2926], ["In", 0.75, 0.75, 0.2926], ["Sb", 0.125, 0.375, 0.2438], ["Sb", 0.375, 0.125, 0.2438], ["Sb", 0.125, 0.875, 0.2438], ["Sb", 0.375, 0.625, 0.2438], ["Sb", 0.625, 0.375, 0.2438], ["Sb", 0.875, 0.125, 0.2438], ["Sb", 0.625, 0.875, 0.2438], ["Sb", 0.875, 0.625, 0.2438], ["In", 0.0, 0.25, 0.1951], ["In", 0.25, 0.0, 0.1951], ["In", 0.0, 0.75, 0.1951], ["In", 0.25, 0.5, 0.1951], ["In", 0.5, 0.25, 0.1951], ["In", 0.75, 0.0, 0.1951], ["In", 0.5, 0.75, 0.1951], ["In", 0.75, 0.5, 0.1951], ["Sb", 0.125, 0.125, 0.1463], ["Sb", 0.375, 0.375, 0.1463], ["Sb", 0.125, 0.625, 0.1463], ["Sb", 0.375, 0.875, 0.1463], ["Sb", 0.625, 0.125, 0.1463], ["Sb", 0.875, 0.375, 0.1463], ["Sb", 0.625, 0.625, 0.1463], ["Sb", 0.875, 0.875, 0.1463], ["In", 0.9913, 0.003, 0.0948], ["In", 0.2468, 0.2506, 0.1005], ["In", 0.988, 0.5113, 0.0989], ["In", 0.2457, 0.7573, 0.096], ["In", 0.4953, 0.9995, 0.097], ["In", 0.742, 0.2608, 0.0949], ["In", 0.4975, 0.5035, 0.0969], ["In", 0.76, 0.7449, 0.0968], ["Sb", 0.102, 0.3639, 0.0566], ["Sb", 0.3639, 0.1284, 0.0516], ["Sb", 0.1098, 0.8701, 0.0444], ["Sb", 0.3873, 0.6423, 0.048], ["Sb", 0.603, 0.3717, 0.0443], ["Sb", 0.8635, 0.1362, 0.0416], ["Sb", 0.631, 0.8736, 0.0503], ["Sb", 0.8801, 0.6271, 0.0422], ["In", 0.0042, 0.2576, 0.9933], ["In", 0.2035, 0.0428, 0.0072], ["In", 0.0577, 0.6933, 0.9908], ["In", 0.2508, 0.4861, 0.025], ["In", 0.4735, 0.2324, 0.9923], ["In", 0.6844, 0.0465, 0.0051], ["In", 0.5596, 0.7539, 0.9879], ["In", 0.727, 0.5108, 0.9994], ["Lu", 0.6425, 0.8367, 0.7344], ["O", 0.5895, 0.9544, 0.8811], ["O", 0.8165, 0.7384, 0.5529], ["O", 0.3448, 0.5728, 0.576], ["O", 0.8903, 0.8893, 0.9244], ["O", 0.4282, 0.8773, 0.8235], ["O", 0.5896, 0.3413, 0.8577], ["O", 0.102, 0.1235, 0.6251], ["Lu", 0.4378, 0.5145, 0.9641], ["Lu", 0.2537, 0.2633, 0.8221], ["Lu", 0.9381, 0.1074, 0.6448], ["O", 0.1879, 0.231, 0.7651], ["O", 0.47, 0.6257, 0.6461], ["O", 0.9055, 0.1361, 0.5774], ["O", 0.7328, 0.5874, 0.7939], ["Lu", 0.9835, 0.6044, 0.8494], ["O", 0.9933, 0.5971, 0.9264], ["O", 0.3719, 0.3772, 0.8449], ["O", 0.5092, 0.4314, 0.6145], ["O", 0.2368, 0.9743, 0.954], ["O", 0.4989, 0.1599, 0.8671], ["O", 0.3378, 0.5699, 0.9224], ["Lu", 0.2082, 0.5287, 0.8124], ["Lu", 0.1486, 0.7833, 0.8726], ["O", 0.7912, 0.027, 0.6656], ["O", 0.2968, 0.4369, 0.7676], ["O", 0.9535, 0.2913, 0.9351], ["O", 0.703, 0.1783, 0.716], ["O", 0.4078, 0.8716, 0.4894], ["O", 0.7035, 0.8386, 0.6424], ["O", 0.342, 0.4489, 0.6875], ["Lu", 0.4173, 0.0398, 0.8332], ["O", 0.8731, 0.2739, 0.653], ["O", 0.4513, 0.8173, 0.9515], ["O", 0.3103, 0.9965, 0.5766], ["Lu", 0.5025, 0.6102, 0.5823], ["O", 0.9121, 0.6949, 0.7832], ["O", 0.8739, 0.1972, 0.7592], ["O", 0.2002, 0.2185, 0.8884], ["Lu", 0.7532, 0.3129, 0.7483], ["Lu", 0.1977, 0.2587, 0.6314], ["O", 0.5342, 0.6786, 0.8811], ["Lu", 0.0868, 0.4562, 0.6011], ["O", 0.9817, 0.5904, 0.7085], ["O", 0.4958, 0.0283, 0.5393], ["Lu", 0.517, 0.0776, 0.9236], ["O", 0.3399, 0.6236, 0.8296], ["Lu", 0.0334, 0.1642, 0.7578], ["O", 0.6958, 0.7778, 0.9382], ["Lu", 0.2013, 0.6654, 0.5675], ["Lu", 0.8707, 0.169, 0.8275], ["Lu", 0.8865, 0.7263, 0.9229], ["Lu", 0.6502, 0.9519, 0.8207], ["O", 0.0446, 0.5454, 0.7942], ["O", 0.0343, 0.3082, 0.5837], ["Lu", 0.6965, 0.4513, 0.8307], ["O", 0.4416, 0.7049, 0.7548], ["Lu", 0.8363, 0.167, 0.927], ["Lu", 0.3946, 0.8656, 0.5537], ["O", 0.7489, 0.2258, 0.8822], ["Lu", 0.5494, 0.1459, 0.7427], ["O", 0.1109, 0.3774, 0.6648], ["O", 0.8015, 0.5954, 0.953], ["Lu", 0.3784, 0.3793, 0.5713], ["O", 0.5497, 0.0708, 0.7995], ["O", 0.7983, 0.8761, 0.7285], ["O", 0.2709, 0.221, 0.6884], ["Lu", 0.207, 0.3545, 0.7208], ["O", 0.8054, 0.6663, 0.8739], ["Lu", 0.2933, 0.1251, 0.74], ["O", 0.5252, 0.8388, 0.68], ["O", 0.9504, 0.4463, 0.864], ["O", 0.5032, 0.4975, 0.7389], ["O", 0.7168, 0.9724, 0.5687], ["O", 0.6023, 0.2901, 0.777], ["Lu", 0.6195, 0.3814, 0.5725], ["O", 0.3027, 0.8054, 0.8915], ["O", 0.2286, 0.9127, 0.6653], ["O", 0.7976, 0.3333, 0.8107], ["O", 0.9794, 0.939, 0.6362], ["O", 0.7048, 0.2517, 0.5961], ["Lu", 0.3553, 0.8018, 0.6652], ["O", 0.2445, 0.4055, 0.6045], ["O", 0.7881, 0.8939, 0.8502], ["Lu", 0.2358, 0.2841, 0.9498], ["O", 0.6843, 0.3926, 0.6884], ["O", 0.0098, 0.249, 0.821], ["O", 0.514, 0.4446, 0.9179], ["O", 0.7734, 0.3832, 0.9622], ["O", 0.67, 0.6462, 0.6068], ["Lu", 0.4574, 0.3805, 0.787], ["O", 0.5286, 0.7733, 0.5686], ["Lu", 0.5199, 0.4251, 0.6805], ["Lu", 0.4391, 0.5507, 0.868], ["O", 0.3394, 0.3915, 0.9835], ["Lu", 0.6991, 0.2524, 0.6603], ["Lu", 0.9501, 0.941, 0.8682], ["O", 0.1399, 0.1756, 0.9797], ["O", 0.9134, 0.0942, 0.884], ["O", 0.6781, 0.6708, 0.7174], ["Lu", 0.8558, 0.8657, 0.6697], ["Lu", 0.0913, 0.9458, 0.6953], ["Lu", 0.3082, 0.5484, 0.6397], ["Lu", 0.4279, 0.1654, 0.659], ["Lu", 0.8223, 0.5971, 0.5952], ["O", 0.5273, 0.488, 0.5383], ["O", 0.2289, 0.2143, 0.5488], ["O", 0.7199, 0.0551, 0.9445], ["O", 0.3114, 0.7939, 0.6052], ["Lu", 0.3696, 0.1364, 0.5575], ["O", 0.0331, 0.7953, 0.7022], ["O", 0.5864, 0.599, 0.9728], ["Lu", 0.1708, 0.5623, 0.9248], ["O", 0.9746, 0.067, 0.7068], ["Lu", 0.1416, 0.9787, 0.8075], ["Lu", 0.0602, 0.6834, 0.753], ["O", 0.7335, 0.481, 0.8897], ["O", 0.2607, 0.0817, 0.8273], ["Lu", 0.6138, 0.1261, 0.5677], ["O", 0.3468, 0.365, 0.508], ["Lu", 0.7338, 0.9155, 0.9127], ["O", 0.092, 0.1328, 0.4976], ["Lu", 0.2872, 0.8228, 0.9517], ["Lu", 0.8024, 0.0555, 0.7346], ["Lu", 0.9591, 0.4097, 0.6869], ["O", 0.1757, 0.8207, 0.8083], ["Lu", 0.9713, 0.3933, 0.793], ["O", 0.1464, 0.4031, 0.9256], ["O", 0.7454, 0.0802, 0.8043], ["O", 0.909, 0.9044, 0.5158], ["O", 0.5224, 0.2655, 0.6872], ["Lu", 0.8277, 0.0455, 0.5356], ["O", 0.9896, 0.0373, 0.8056], ["O", 0.7222, 0.1573, 0.5194], ["Lu", 0.6316, 0.2005, 0.8317], ["O", 0.6485, 0.7989, 0.7943], ["O", 0.1558, 0.5954, 0.6248], ["Lu", 0.6052, 0.702, 0.6614], ["O", 0.0921, 0.7741, 0.5936], ["O", 0.5633, 0.2406, 0.94], ["O", 0.1182, 0.9528, 0.873], ["O", 0.0405, 0.3403, 0.7379], ["Lu", 0.8657, 0.3087, 0.5838], ["Lu", 0.8814, 0.4673, 0.9235], ["Lu", 0.03, 0.6698, 0.6538], ["O", 0.541, 0.511, 0.8176], ["Lu", 0.3304, 0.7581, 0.7977], ["O", 0.9472, 0.5199, 0.6305], ["O", 0.536, 0.0776, 0.9889], ["Lu", 0.827, 0.5986, 0.741], ["O", 0.8946, 0.7368, 0.6288], ["Lu", 0.2337, 0.055, 0.8982], ["Lu", 0.1885, 0.9167, 0.6031], ["O", 0.2578, 0.7803, 0.5302], ["O", 0.2184, 0.6443, 0.7637], ["O", 0.1612, 0.5774, 0.9893], ["O", 0.0686, 0.9739, 0.5585], ["O", 0.562, 0.0973, 0.63], ["O", 0.3941, 0.2189, 0.7789], ["O", 0.1451, 0.7441, 0.9405], ["Lu", 0.9599, 0.8481, 0.5807], ["Lu", 0.4638, 0.83, 0.8852], ["O", 0.3721, 0.1993, 0.9388], ["O", 0.8895, 0.3474, 0.517], ["O", 0.7714, 0.4495, 0.5784], ["O", 0.9816, 0.7699, 0.866], ["O", 0.1502, 0.3858, 0.8325], ["O", 0.5086, 0.2531, 0.5571], ["O", 0.6326, 0.9965, 0.7272], ["Lu", 0.0726, 0.1532, 0.5616], ["Lu", 0.7921, 0.7445, 0.8201], ["Lu", 0.347, 0.5771, 0.7318], ["Lu", 0.0628, 0.3206, 0.8793], ["Lu", 0.6682, 0.6279, 0.9131], ["Lu", 0.6827, 0.8125, 0.5796], ["O", 0.163, 0.0216, 0.7458], ["O", 0.3525, 0.2263, 0.6094], ["O", 0.2889, 0.6684, 0.6841], ["O", 0.8588, 0.441, 0.7415], ["O", 0.4275, 0.0727, 0.7103], ["Lu", 0.629, 0.9794, 0.6631], ["O", 0.3886, 0.0012, 0.8947], ["Lu", 0.5739, 0.6192, 0.7719], ["O", 0.1405, 0.6164, 0.8639], ["Lu", 0.4502, 0.3004, 0.892], ["Lu", 0.6644, 0.3484, 0.917], ["O", 0.0756, 0.5433, 0.5453]]}, "definitions": "The barrier for holes is the channel's valence edge less the insulator's, and that for electrons is the insulator's conduction edge less the channel's. By our own rule, the glass's valence edge passes over one filled level for every 20 anions, which in oxides usually puts it 0.2 to 0.7 eV under the highest, and with nitrogen can put it further. Its conduction edge passes over up to as many empty levels that are spread over fewer than ten atoms.", "notes_on_the_results": {"caveats": ["The channel has next to no gap in this calculation, and any that the real one has would lower the barrier for electrons."]}, "run_times": ["r²SCAN and HSE06 on the channel's crystal in our DFT code (8 atoms): 59 s on 16 vCPUs (AMD EPYC).", "melt, quench and vibrations of the glass with PET-MAD, 6 runs (100 atoms): 776 to 1,995 s each on 4 vCPUs (AMD EPYC, Intel Xeon).", "r²SCAN relaxation of the glass in our DFT code, 6 runs (100 atoms): 135 to 831 s each on 16 vCPUs (AMD EPYC).", "levels of the glass in our DFT code, once with HSE06 and twice with dielectric-dependent PBE0, 6 runs (100 atoms): 531 to 915 s each on 16 vCPUs (AMD EPYC, Intel Xeon).", "melt and quench of the insulator on the channel with PET-MAD, 10 runs (275 atoms): 845 to 1,840 s each on 16 vCPUs (AMD EPYC, Intel Xeon).", "r²SCAN relaxation of the stack in our DFT code, 10 runs (275 atoms): 967 to 2,506 s each on 16 vCPUs (AMD EPYC, Intel Xeon)."]}